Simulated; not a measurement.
{"material": "amorphous SiO₂/largely crystalline HfO₂ with an oxide layer of 50% B and 50% Sr", "family": "dipole layers between amorphous silica and largely crystalline hafnia", "design": {"dopant": "B", "codopant": "Sr", "share": 50}, "added_cations_1e14_per_cm2": {"B": 3.63, "Sr": 3.63}, "method": "Learned potentials made this structure. NEP89 quenched the two films, and PET-MAD relaxed them, and then, with every mass set to 25 u, melted the middle of the stack at 5000 K, held it at 3200 K for 4.5 ps, cooled it to 1400 K in 9 ps and then to 100 K, and relaxed it. r²SCAN at 500 eV (PAW, Γ point, dipole correction) then relaxed it for up to 12 steps, towards 0.12 eV/Å. Atoms tagged 0 stayed where the potentials put them, and those tagged 2 moved as one body. The undoped stacks' and crystalline oxides' values were calculated beforehand in the DFT code, with the same PAW files. A threshold shift is the vacuum step of a blank, which is the same stack with a layer of HfO₂, less this stack's.", "check_against_measurements": "This method missed its check: for six elements, differences between mean shifts were 0.32 V off, where 0.25 was allowed and predicting no change gives 0.44. That supports a large change's direction, and not its size. The other quantities are unchecked. No measured shift was compared for B. Measured with Sr alone, in other stacks: the most negative of five caps of unknown dose (Kirsch et al., Applied Physics Letters, 2008), whose shifts were 0.25 to 0.6 V in size (Sivasubramani et al., VLSI Symposium 2007).", "limits": "There is no silicon channel, gate metal or fixed charge, and the layer was put at the interface by hand. The potentials have no explicit long-range electrostatics. PET-MAD's energies favour large dipoles more than r²SCAN's do, so it probably exaggerates differences between layers. The slab's free faces can set its gap. The melt's height is fixed by an assumed volume for each oxide, which the added thickness mostly repeats.", "note": "This is one small glass. Its step scatters from glass to glass by 0.6 to 1.2 V, depending on the layer, so only the mean of many is a prediction. A state's shares are as the DFT code divides it among the atoms, and another division would give other shares.", "zero_of_the_shifts": "The blank only adds HfO₂ to HfO₂, which should shift nothing, yet its vacuum step lies 0.26 ± 0.05 V from that of the stack with no layer, for an unknown cause. So the zero of these shifts is unsure by about that much, and those from the blank were mostly more negative than the measured ones.", "threshold_shift_of_all_cells_V": {"mean": -0.779, "standard_error": 0.09, "cells": 127, "mean_from_the_stack_with_no_layer": -0.516}, "r2SCAN": {"vacuum_step_hafnia_less_silica_eV": -0.335, "slab_gap_eV": 4.42, "highest_filled_state_shares": {"O": 0.95, "Si": 0.0, "Hf": 0.05, "B": 0.0, "Sr": 0.0}, "lowest_empty_state_shares": {"O": 0.7, "Si": 0.23, "Hf": 0.0, "B": 0.0, "Sr": 0.06}, "threshold_shift_V": -0.663, "largest_force_left_eV_per_angstrom": 0.161, "dopants": {"B": {"effective_coordination_number": 2.68, "oxygen_bond_angstrom": 1.341, "share_of_its_oxygens_on_Si": 0.2, "share_of_its_oxygens_on_Hf": 0.5}, "Sr": {"effective_coordination_number": 5.23, "oxygen_bond_angstrom": 2.521, "share_of_its_oxygens_on_Si": 0.7, "share_of_its_oxygens_on_Hf": 0.25}}, "Si_O_Si_bridges": 43, "oxygens_on_one_Si": 11, "O_O_bonds": 0}, "structure_from_the_learned_potentials": {"cell_angstrom": [10.5, 10.5, 29.0], "elements": "O O Si Si Si Si O Si O O O Si O O O O O O O O Si Si Si Si O O O O O O O Si O O O O O O Si O Si O O O Si Si Si Si O O Si Si Si O O O Si O O O O O O Si Si Si O O O O O O Hf O O O Hf O Hf O O Hf Hf O Hf O O O O Hf O Hf Hf O O O O O O O O O O O O O O O O Hf O O Hf Hf O Hf O O O O Hf Hf Hf O Hf Hf Hf Hf O O O O O O Hf O O O O Hf Hf O O Hf B O O O O Sr Sr B O B O O Sr O O O B Sr", "tags": "010000111110011101010010010000100010011011011011111011111011000100110000112111222221222122211122112221212111111212222112121212211211222112112121111111111111111111", "positions_angstrom": [[1.488, 1.186, 7.039], [3.705, 1.104, 10.36], [5.208, 3.607, 6.383], [2.001, 6.512, 8.604], [0.108, 1.765, 7.734], [2.524, 10.424, 6.813], [10.424, 4.1, 11.509], [7.374, 2.386, 10.65], [3.24, 5.591, 12.22], [4.236, 3.141, 11.816], [7.017, 2.714, 12.223], [10.142, 4.735, 8.034], [2.964, 9.984, 8.332], [7.498, 8.913, 10.901], [3.822, 8.173, 12.128], [5.526, 8.645, 14.583], [0.076, 7.246, 5.24], [9.748, 6.853, 13.998], [6.92, 10.474, 6.252], [1.016, 0.108, 14.466], [5.449, 0.636, 6.586], [6.545, 5.991, 6.525], [4.498, 4.712, 11.805], [3.738, 6.014, 6.248], [5.057, 3.62, 8.0], [6.686, 3.587, 9.799], [7.717, 6.801, 5.769], [5.443, 2.107, 5.906], [2.614, 6.814, 5.416], [1.752, 9.341, 5.882], [2.281, 7.041, 10.123], [5.653, 4.68, 9.063], [9.348, 0.839, 7.225], [1.266, 7.563, 7.608], [5.18, 9.448, 9.826], [9.539, 5.99, 7.213], [3.376, 6.123, 7.833], [1.476, 7.27, 12.765], [9.398, 5.183, 10.937], [9.103, 8.836, 6.355], [1.135, 1.431, 13.544], [0.335, 1.675, 9.341], [10.342, 3.314, 7.253], [8.972, 2.31, 10.586], [7.216, 4.196, 12.85], [9.23, 7.217, 6.169], [3.061, 2.1, 11.46], [2.608, 4.492, 18.613], [4.837, 5.298, 10.297], [9.182, 4.789, 9.362], [0.151, 2.571, 10.901], [4.172, 0.146, 9.211], [2.743, 7.086, 11.731], [8.002, 5.157, 11.785], [9.938, 6.684, 11.228], [9.991, 9.016, 12.52], [10.37, 7.509, 12.589], [7.96, 9.428, 8.449], [1.821, 2.846, 10.838], [6.983, 0.87, 10.193], [6.523, 4.466, 5.957], [3.907, 4.44, 5.82], [3.986, 0.092, 6.066], [6.801, 9.767, 9.771], [1.427, 7.761, 5.992], [8.323, 10.082, 7.023], [7.98, 4.17, 14.256], [6.684, 8.623, 16.693], [5.176, 6.732, 6.058], [1.083, 5.178, 8.644], [6.45, 5.825, 8.176], [5.37, 0.556, 8.205], [7.427, 1.585, 19.603], [9.672, 8.398, 15.777], [7.519, 4.256, 21.938], [9.24, 0.698, 20.091], [5.826, 9.58, 18.209], [7.587, 5.834, 18.11], [7.52, 8.037, 23.317], [0.524, 6.79, 21.735], [4.019, 4.262, 21.947], [5.77, 5.373, 22.221], [4.018, 8.04, 23.323], [0.047, 6.445, 18.018], [5.77, 0.129, 22.229], [0.519, 4.261, 21.947], [9.269, 1.491, 23.71], [5.754, 0.335, 20.149], [2.268, 1.496, 23.717], [4.019, 2.792, 23.341], [5.77, 1.493, 23.707], [4.076, 6.911, 19.537], [7.534, 7.017, 19.722], [9.319, 4.195, 16.267], [2.27, 9.188, 23.754], [2.269, 3.941, 23.76], [5.751, 4.986, 12.832], [9.669, 1.255, 16.246], [9.266, 3.936, 23.759], [0.522, 9.515, 21.937], [4.012, 1.543, 21.754], [9.01, 8.302, 19.803], [2.268, 6.746, 23.7], [5.66, 2.88, 19.69], [7.518, 1.538, 21.752], [1.714, 4.418, 17.242], [7.643, 7.71, 14.664], [5.797, 5.628, 20.054], [0.433, 9.634, 18.464], [2.546, 9.496, 18.189], [4.155, 0.264, 18.105], [4.007, 6.791, 21.737], [0.179, 10.064, 16.295], [0.521, 8.038, 23.322], [5.771, 9.184, 23.749], [2.269, 0.134, 22.235], [7.519, 9.511, 21.931], [1.965, 8.92, 16.348], [9.321, 5.674, 20.154], [4.018, 9.516, 21.937], [0.488, 2.687, 16.474], [0.519, 2.791, 23.342], [4.1, 1.65, 19.618], [9.27, 6.741, 23.689], [0.532, 1.174, 19.376], [9.269, 5.372, 22.221], [2.269, 5.378, 22.226], [6.086, 4.297, 18.243], [1.486, 1.107, 17.397], [5.772, 3.938, 23.76], [4.361, 1.203, 15.377], [2.323, 0.397, 20.048], [5.768, 6.744, 23.688], [0.521, 1.543, 21.754], [7.519, 2.789, 23.338], [2.272, 8.104, 19.677], [7.88, 3.404, 18.845], [9.268, 9.182, 23.747], [2.686, 3.027, 19.301], [0.277, 7.486, 19.668], [9.271, 0.128, 22.23], [2.267, 5.536, 19.88], [7.518, 6.785, 21.733], [9.37, 4.724, 18.352], [4.572, 1.984, 16.32], [6.884, 4.077, 16.35], [2.644, 1.274, 12.808], [5.904, 8.17, 19.667], [1.07, 2.71, 14.538], [3.421, 9.692, 14.222], [1.101, 6.551, 15.865], [8.99, 7.706, 14.837], [4.731, 2.792, 17.297], [8.015, 4.128, 15.648], [4.069, 5.235, 18.217], [4.105, 8.172, 17.959], [9.596, 10.165, 10.644], [7.171, 0.519, 18.014], [0.158, 1.489, 12.208], [10.438, 2.959, 18.589], [6.567, 8.379, 15.374], [6.216, 7.662, 12.448]]}, "structure_after_r2SCAN": {"cell_angstrom": [10.5, 10.5, 29.0], "elements": "O O Si Si Si Si O Si O O O Si O O O O O O O O Si Si Si Si O O O O O O O Si O O O O O O Si O Si O O O Si Si Si Si O O Si Si Si O O O Si O O O O O O Si Si Si O O O O O O Hf O O O Hf O Hf O O Hf Hf O Hf O O O O Hf O Hf Hf O O O O O O O O O O O O O O O O Hf O O Hf Hf O Hf O O O O Hf Hf Hf O Hf Hf Hf Hf O O O O O O Hf O O O O Hf Hf O O Hf B O O O O Sr Sr B O B O O Sr O O O B Sr", "tags": "010000111110011101010010010000100010011011011011111011111011000100110000112111222221222122211122112221212111111212222112121212211211222112112121111111111111111111", "positions_angstrom": [[1.488, 1.186, 7.039], [3.715, 1.249, 10.211], [5.208, 3.607, 6.383], [2.001, 6.512, 8.604], [0.108, 1.765, 7.734], [2.524, 10.424, 6.813], [10.256, 3.99, 11.529], [7.335, 2.338, 10.576], [3.14, 5.572, 12.187], [4.154, 3.144, 11.844], [6.944, 2.711, 12.118], [10.142, 4.735, 8.034], [2.964, 9.984, 8.332], [7.441, 8.83, 10.846], [3.866, 8.102, 12.131], [5.606, 8.462, 14.78], [0.076, 7.246, 5.24], [9.719, 6.56, 13.8], [6.92, 10.474, 6.252], [1.047, -0.117, 14.194], [5.449, 0.636, 6.586], [6.545, 5.991, 6.525], [4.415, 4.708, 11.783], [3.738, 6.014, 6.248], [5.057, 3.62, 8.0], [6.69, 3.565, 9.735], [7.717, 6.801, 5.769], [5.443, 2.107, 5.906], [2.614, 6.814, 5.416], [1.752, 9.341, 5.882], [2.292, 7.081, 10.097], [5.653, 4.68, 9.063], [9.348, 0.839, 7.225], [1.266, 7.563, 7.608], [5.126, 9.437, 9.835], [9.539, 5.99, 7.213], [3.376, 6.123, 7.833], [1.433, 7.342, 12.669], [9.339, 5.126, 10.881], [9.103, 8.836, 6.355], [1.152, 1.229, 13.337], [0.347, 1.651, 9.324], [10.342, 3.314, 7.253], [8.922, 2.212, 10.479], [7.141, 4.207, 12.694], [9.23, 7.217, 6.169], [3.019, 2.104, 11.386], [2.543, 4.235, 18.196], [4.791, 5.266, 10.277], [9.157, 4.718, 9.316], [0.086, 2.501, 10.857], [4.172, 0.146, 9.211], [2.73, 7.091, 11.7], [7.887, 5.207, 11.627], [9.986, 6.593, 11.091], [9.734, 8.844, 12.518], [10.306, 7.397, 12.491], [7.96, 9.428, 8.449], [1.746, 2.877, 10.86], [6.911, 0.817, 10.195], [6.523, 4.466, 5.957], [3.907, 4.44, 5.82], [3.986, 0.092, 6.066], [6.758, 9.73, 9.752], [1.427, 7.761, 5.992], [8.323, 10.082, 7.023], [8.002, 4.17, 14.016], [6.868, 8.041, 16.792], [5.176, 6.732, 6.058], [1.083, 5.178, 8.644], [6.45, 5.825, 8.176], [5.37, 0.556, 8.205], [7.376, 1.314, 19.12], [9.616, 8.134, 15.538], [7.451, 4.016, 21.45], [9.176, 0.444, 19.607], [5.72, 9.337, 17.858], [7.556, 5.517, 17.669], [7.452, 7.797, 22.829], [0.457, 6.551, 21.248], [3.952, 4.022, 21.46], [5.702, 5.133, 21.734], [3.95, 7.8, 22.835], [0.015, 6.209, 17.593], [5.702, -0.111, 21.742], [0.452, 4.021, 21.46], [9.202, 1.251, 23.222], [5.676, 0.062, 19.647], [2.201, 1.256, 23.23], [3.952, 2.552, 22.853], [5.702, 1.253, 23.22], [4.008, 6.661, 19.095], [7.434, 6.835, 19.19], [9.257, 3.888, 15.962], [2.202, 8.948, 23.266], [2.202, 3.701, 23.273], [5.682, 4.996, 12.778], [9.596, 0.999, 15.819], [9.198, 3.697, 23.271], [0.455, 9.275, 21.45], [3.944, 1.303, 21.267], [8.904, 8.101, 19.35], [2.2, 6.506, 23.213], [5.624, 2.615, 19.315], [7.45, 1.299, 21.264], [1.643, 4.162, 16.834], [7.594, 7.243, 14.626], [5.748, 5.385, 19.568], [0.373, 9.354, 18.084], [2.48, 9.242, 17.815], [4.063, 0.021, 17.583], [3.94, 6.551, 21.249], [0.104, 9.817, 15.963], [0.454, 7.798, 22.834], [5.704, 8.944, 23.261], [2.202, -0.106, 21.747], [7.452, 9.271, 21.443], [1.905, 8.662, 15.978], [9.241, 5.506, 19.703], [3.95, 9.276, 21.45], [0.391, 2.436, 16.143], [0.452, 2.552, 22.854], [4.045, 1.422, 19.106], [9.203, 6.501, 23.202], [0.486, 0.956, 19.005], [9.202, 5.132, 21.734], [2.201, 5.138, 21.738], [6.043, 4.03, 17.885], [1.389, 0.842, 17.02], [5.705, 3.698, 23.272], [4.553, 1.17, 14.881], [2.3, 0.138, 19.584], [5.7, 6.504, 23.2], [0.454, 1.303, 21.267], [7.452, 2.55, 22.85], [2.215, 7.829, 19.255], [7.848, 3.136, 18.463], [9.2, 8.942, 23.26], [2.595, 2.766, 18.881], [0.178, 7.295, 19.22], [9.203, -0.112, 21.743], [2.204, 5.268, 19.449], [7.45, 6.545, 21.246], [9.33, 4.493, 17.985], [4.642, 1.831, 15.923], [6.81, 3.694, 15.992], [2.639, 1.086, 12.593], [5.754, 7.93, 19.347], [1.114, 2.538, 14.27], [3.506, 9.569, 14.179], [1.184, 6.296, 15.511], [8.946, 7.348, 14.686], [4.641, 2.521, 17.003], [7.968, 3.882, 15.362], [3.993, 4.97, 17.781], [4.054, 7.931, 17.52], [9.543, 10.068, 10.63], [7.022, 0.297, 17.504], [0.117, 1.323, 12.059], [10.393, 2.719, 18.233], [6.645, 7.955, 15.458], [6.263, 7.629, 12.483]]}, "run_times": ["melt and quench of 2 cells with the learned potential PET-MAD, 64 runs (162 atoms): 2,868 to 6,389 s each on 4 vCPUs (AMD EPYC).", "r²SCAN relaxation, 128 runs (162 atoms): 114 to 1,656 s each on 16 vCPUs (AMD EPYC, Intel Xeon).", "HSE06 single point, 4 runs (162 atoms): 556 to 766 s each on 16 vCPUs (AMD EPYC, Intel Xeon)."]}